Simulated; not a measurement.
{"material": "amorphous Si₇₆Zr₂₄ oxynitride with 25% N", "nominal_atomic_percent": {"N": 16.0, "O": 48.0, "Si": 27.36, "Zr": 8.64}, "how_its_cells_were_made": "The learned potential PET-MAD-S 1.6 cooled 6 melts of about 100 atoms (starting temperature 3900 to 4200 K) at 86 to 93 K/ps, with its pressure corrected to DFT's, to 45% of their starting temperature, and then to 300 K in a few ps. VASP, in r²SCAN+rVV10 without spin, then relaxed each glass's atoms and volume at 0 K. Springs kept the hot anions from pairing. So fast a quench leaves more disorder than a real glass has, and the composition may really crystallise or unmix.", "cell": "Number 2 of 6. One cell's values scatter about the glass's.", "atoms_in_the_cell": {"N": 16, "O": 48, "Si": 28, "Zr": 8}, "structure": {"method": "A learned potential's quench, last relaxed in r²SCAN+rVV10 by our DFT code.", "cubic_cell_side_angstrom": 10.778, "positions_angstrom": {"N": [[9.94, 2.91, 7.46], [4.23, 1.42, 10.4], [6.16, 3.86, 9.68], [2.54, 3.99, 3.15], [1.34, 1.44, 6.18], [10.03, 1.73, 4.76], [1.92, 6.54, 1.89], [0.01, 8.16, 9.21], [3.72, 6.75, 10.19], [8.56, 9.55, 9.01], [4.53, 6.12, 2.25], [1.08, 1.41, 9.0], [1.32, 8.69, 4.06], [3.31, 3.8, 9.89], [7.19, 8.69, 6.37], [0.44, 5.97, 3.86]], "O": [[6.62, 0.63, 9.64], [8.83, 8.02, 0.11], [0.16, 4.24, 1.78], [8.77, 6.1, 2.08], [5.58, 10.62, 6.93], [7.96, 3.29, 3.64], [3.0, 6.78, 5.01], [4.84, 9.43, 9.87], [1.51, 7.69, 6.69], [4.88, 2.37, 7.89], [10.31, 10.65, 2.96], [10.53, 8.0, 1.98], [7.14, 4.0, 7.21], [10.21, 5.96, 10.77], [8.53, 3.95, 0.37], [1.04, 1.42, 1.28], [5.69, 10.48, 1.24], [9.59, 9.59, 5.45], [0.89, 3.8, 5.49], [9.06, 1.45, 9.47], [4.2, 1.22, 5.44], [4.65, 5.2, 8.06], [6.28, 3.43, 1.58], [3.25, 9.52, 5.61], [6.71, 5.87, 0.61], [2.43, 0.65, 3.83], [5.24, 3.52, 4.07], [10.44, 10.26, 0.32], [7.92, 0.62, 7.24], [2.1, 5.52, 8.15], [9.05, 5.12, 8.55], [4.74, 9.93, 3.55], [9.07, 1.46, 1.61], [8.62, 7.28, 4.48], [6.33, 8.09, 2.23], [3.8, 8.54, 1.49], [9.17, 4.76, 5.83], [6.85, 6.46, 8.07], [4.76, 7.94, 7.77], [3.24, 0.41, 7.8], [3.37, 4.35, 5.78], [5.63, 6.51, 5.66], [6.68, 5.47, 3.31], [2.56, 8.79, 8.85], [0.06, 3.38, 10.12], [7.22, 0.24, 4.74], [0.9, 10.01, 7.3], [9.5, 7.35, 6.9]], "Si": [[1.36, 5.05, 2.64], [9.61, 7.02, 1.12], [0.0, 2.5, 6.03], [4.53, 1.02, 7.07], [5.33, 0.09, 10.46], [1.16, 8.58, 8.1], [9.77, 9.23, 10.08], [7.05, 10.44, 6.24], [8.03, 0.32, 8.85], [6.95, 4.25, 0.34], [6.51, 3.79, 3.14], [10.08, 4.37, 0.4], [1.67, 0.65, 7.62], [5.14, 9.24, 2.12], [4.02, 8.22, 9.2], [3.4, 5.33, 9.15], [8.76, 8.25, 5.77], [3.69, 10.67, 4.52], [6.05, 7.47, 6.89], [6.23, 4.86, 8.25], [4.72, 2.83, 9.5], [3.44, 6.93, 1.2], [10.43, 0.59, 1.49], [2.31, 8.23, 5.31], [8.78, 4.17, 7.26], [6.16, 6.48, 2.02], [0.9, 7.46, 3.0], [10.37, 2.25, 8.99]], "Zr": [[8.55, 1.27, 3.58], [9.14, 5.49, 3.99], [4.51, 5.45, 4.32], [2.63, 2.74, 4.64], [8.98, 7.1, 8.75], [1.77, 5.49, 6.2], [2.22, 2.12, 10.61], [0.41, 10.62, 4.79]]}}, "density": {"method": "The volume that VASP's r²SCAN+rVV10 gave after the learned potential's quench.", "known_error": "It was 4% from the measured density (root mean square) in 45 oxide glasses and dense films.", "g_per_cm3": 3.33}, "thermal_conductivity": {"method": "Calculated by the harmonic theory of Allen and Feldman, in r²SCAN+rVV10 without spin, by our plane-wave PAW DFT code. That relaxed the cell's atoms again at its volume, to 0.003 eV/Å, and found its force constants by perturbation theory, at 500 eV and Γ. They were interpolated to 4×4×4 wavevectors, with the long-ranged forces of the Born charges. A mode's diffusivity sums its couplings to the others by the heat flux, and we gave that sum's delta function a Gaussian's standard deviation of 1.5 meV, which is four spacings of the lower half of the modes. The modes have Bose–Einstein statistics, and the structure is frozen at every temperature. Anharmonicity, the long free paths of sound waves, any electrons' heat and a film's interfaces are left out.", "known_error": "It usually reads low, and it failed its check on films. For about 55 bulk oxide glasses at room temperature, it gave a median 0.8 of the measured value, and 0.65 to 1.1 for eight in ten. About a quarter of those were measured as diffusivities, which we multiplied by our own heat capacities. For 19 oxide and nitride films the median was 0.8 too, but that range was 0.5 to 1.6, and it predicted the changes between one laboratory's films no better than assuming none. In–Zn and In–Ga–Zn oxides read 0.45 to 0.75, and no oxide of Hf or Zr could be checked. Other temperatures are nearly unchecked, and the cold values can be much lower still, as Si₃N₄'s was at 100 K.", "at_300_k_w_per_m_k": 0.885, "along_x_y_and_z_at_300_k_w_per_m_k": [0.854, 0.914, 0.887], "by_temperature_w_per_m_k": {"100 K": 0.411, "150 K": 0.591, "200 K": 0.719, "250 K": 0.814, "300 K": 0.885, "400 K": 0.983, "500 K": 1.04, "600 K": 1.08}}, "dielectric_response": {"method": "Perturbation theory in r²SCAN+rVV10 by our DFT code, on a shifted 2×2×2 mesh, with the ions' part from the harmonic modes at Γ. One soft mode can dominate that part in a cell.", "known_error": "These weren't themselves checked against measurements. In 356 oxide cells both constants were a median 2% above those of a method in VASP, whose static constant erred by about 25% against measured oxides. That one was 1.6 to 1.8 times too high for five of nine films with much La or Zr, and only 0.4 to 0.6 of the four highest measured constants, those of Nb₂O₅, SrTa₂O₆, LaLuO₃ and a bismuth borate.", "electronic_dielectric_constant": 3.28, "static_dielectric_constant": 9.32, "mean_born_charges_e": {"N": -2.31, "O": -1.95, "Si": 3.38, "Zr": 4.45}}, "run_times": ["r²SCAN+rVV10 relaxation, perturbation theory with a field and Allen–Feldman sums in our DFT code (100 atoms): 380 s on 16 vCPUs (AMD EPYC)."]}